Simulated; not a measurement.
{"formula": "Sr4HfO6", "space_group": "R-3c", "property": "surface energy and band edges", "of": {"face": "(1 0 -1 1)", "terminations": ["Sr, with O at 0.23 Å beneath it as cut", "O, with 2 Sr at 0.25 Å beneath it as cut"]}, "method": {"name": "r²SCAN on a slab, with HSE06 for the band edges that are marked so", "program": "dft", "known_error": "In our tests on ten faces, ionisation energies were on average 0.4 eV off in HSE06 and 0.8 in r²SCAN, and up to 1.1 and 1.7 too low (MgO), and seven faces' affinities 0.3 and 0.4 eV off on average, and up to 0.9 and 1.2; the surface energy is untested."}, "notes": ["The band edges are the crystal's own, and leave out the face's states in the gap, which either side may hold.", "The cut breaks 24.4 Sr–O (2.48 to 2.90 Å) and 2.0 Hf–O (2.10 Å) bonds per nm², for the two new faces together.", "The slab's two sides differ, so its energy and stress are their means, and any pair of numbers is in the order of the terminations.", "The slab is bare and stoichiometric. A learned potential (PET-OMat) chose its cut and starting positions, from which r²SCAN relaxed it, with its middle held. A reconstruction may have been missed.", "The values leave out spin–orbit coupling.", "The remaining notes are on the crystal's structure and ground state.", "The gap in r²SCAN is typically 20 to 30% too narrow, by our tests."], "caution": "Some of these results are doubtful; see the notes after them.", "structure": {"cell": {"a": 9.924, "c": 12.12}, "sites": [["Sr", "6a", 0, 0, 0.25], ["Sr", "18e", 0.3572, 0, 0.25], ["Hf", "6b", 0, 0, 0], ["O", "36f", 0.0271, 0.1838, 0.3984]], "relaxed_in": "r²SCAN", "starting_structure": "a calculated one from the Alexandria database", "slab": {"atoms": 66, "thickness_A": 21.0, "surface_cell": {"a": 7.01, "b": 7.01, "gamma": 90.1}}}, "values": {"mean_surface_energy_J_per_m2": 1.02, "ionisation_energy_eV": [4.42, 3.82], "electron_affinity_eV": [0.09, -0.51], "ionisation_energy_hse06_eV": [5.07, 4.49], "electron_affinity_hse06_eV": [-0.29, -0.88], "filled_surface_states_above_valence_top_eV": 0.35, "empty_surface_states_below_conduction_bottom_eV": 1.29, "mean_tensile_surface_stress_averaged_over_directions_N_per_m": 0.7, "outer_atoms_move_out_from_slab_middle_A": [{"Sr": -0.27}, {"O": -0.09}]}, "ground_state": {"method": "r²SCAN", "program": "dft", "energy_above_hull_meV_per_atom": 66, "magnetic_order": "none"}, "notes_on_the_results": {"notes": ["The lowest of the face's empty states lies only 0.78 eV under the lower of the two vacuum levels. If it's on that side, it may reach well outside the face.", "The surface stress isn't converged with thickness: a thinner slab gives 0.5 N/m."]}, "run_times": {"this_property": ["The learned potential PET-OMat, first guess at the structure, which DFT may not use (22 atoms): 11 s on 4 vCPUs (AMD EPYC).", "The learned potential PET-OMat, screening and relaxations of candidate slabs, 3 runs (at most 128 atoms): from 67 s (1 face) to 4.1 min (12 faces) on 16 vCPUs, summing to 8.2 min.", "r²SCAN relaxation in a fixed cell (66 atoms, 6 k-points, cell with vacuum, 6 steps): 2.4 min on 4 vCPUs (AMD EPYC).", "r²SCAN single point (66 atoms, 9 k-points, cell with vacuum): 24 s on 16 vCPUs (AMD EPYC).", "r²SCAN single point, 2 runs (22 atoms): 10 s (36 k-points) and 40 s (45 k-points) on 4 vCPUs (Intel Xeon).", "r²SCAN relaxation in a fixed cell, 5 runs (cell with vacuum): from 36 s (44 atoms, 9 k-points, 5 steps) to 1.8 min (110 atoms, 4 k-points, 9 steps) on 16 vCPUs (Intel Xeon), summing to 6.6 min.", "r²SCAN single point, 10 runs (cell with vacuum): from 21 s (66 atoms, 4 k-points) to 2.6 min (110 atoms, 9 k-points) on 16 vCPUs, summing to 12 min.", "r²SCAN single point, 2 runs: 18 s (22 atoms, 54 k-points) and 49 s (44 atoms, 4 k-points, cell with vacuum) on 4 vCPUs (Intel Xeon).", "r²SCAN single point with band energies, 3 runs (9 k-points, cell with vacuum): from 94 s (66 atoms, bands at 20 k-points) to 4.2 min (110 atoms, bands at 14 k-points) on 16 vCPUs (Intel Xeon), summing to 8.3 min.", "r²SCAN single point with band energies (22 atoms, 3×3×3 k-mesh, bands at 1 k-point): 11 s on 4 vCPUs (Intel Xeon).", "HSE06 single point with band energies (22 atoms, 3×3×3 k-mesh, bands at 6 k-points): 47 s on 16 vCPUs (Intel Xeon).", "HSE06 single point, 3 runs (4 k-points, cell with vacuum): from 62 s (44 atoms) to 3.3 min (66 atoms) on 16 vCPUs (Intel Xeon), summing to 6.6 min.", "Together these used 12 vCPU-hours.", "These runs were for 4 cuts of its faces together."]}}